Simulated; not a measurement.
{"formula": "Pb3Fe2(PO4)4", "space_group": "P2_1/c", "property": "magnetic ground state among collinear orders", "method": {"name": "r²SCAN+U (U = 2.5 eV on Fe)", "program": "dft", "known_error": "On oxides and halides with a U in our tests, it told rightly whether a magnet has a net moment or is an antiferromagnet in 158 of 184, missed measured ordered moments by 0.3 μB on average, and gave an order to 10 of 11 that really have none. Its competing phases and elements may have used any of our builds. Put on one zero, their energies agreed within 0.13 meV per atom in nine of ten, but about one magnetic run in fifty ended in another state."}, "notes": ["The moments are spins alone, and a site's is that within a sphere whose radius is about 0.4 of its atom's shortest bond.", "A label such as O1 counts that element's sites, in the structure's order.", "The values with spin–orbit coupling rest on a further run, with no atom moved and the spins started along c. All the others leave it out.", "In our tests on oxides, the gap in r²SCAN with a U missed measured ones by 0.5 eV on average, and was about as often too wide as too narrow."], "caution": "Some of these results are doubtful; see the notes after them.", "structure": {"cell": {"a": 9.033, "b": 9.1, "c": 9.358, "beta": 116.87}, "sites": [["Pb", "2a", 0, 0, 0], ["Pb", "4e", 0.3011, 0.208, 0.5326], ["Fe", "4e", 0.2462, 0.6327, 0.2428], ["P", "4e", 0.0191, 0.6375, 0.8437], ["P", "4e", 0.4258, 0.5886, 0.6394], ["O", "4e", 0.0789, 0.0034, 0.756], ["O", "4e", 0.0911, 0.7062, 0.7367], ["O", "4e", 0.0984, 0.2537, 0.1325], ["O", "4e", 0.1575, 0.5893, 0.0063], ["O", "4e", 0.3133, 0.0422, 0.1257], ["O", "4e", 0.389, 0.0469, 0.758], ["O", "4e", 0.3955, 0.6477, 0.4765], ["O", "4e", 0.4053, 0.7146, 0.7399]], "relaxed_in": "r²SCAN+U (U = 2.5 eV on Fe)", "starting_structure": "a measured one from the Crystallography Open Database"}, "values": {"magnetic_order": "antiferromagnetic", "kind_of_order_is_decided_in_this_method": true, "net_moment_μB_per_formula_unit": 0.0, "site_moments_μB": {"Fe": [4.07, -4.07], "O1": [0.06, -0.06], "O2": [0.07, -0.07], "O4": [0.07, -0.07], "O6": [0.05, -0.05], "O7": [0.07, -0.07], "O8": [0.06, -0.06]}, "with_spin_orbit": {"sizes_of_spin_moments_μB": {"Fe": 4.07}}, "without_it_on_the_same_k_points": {"sizes_of_spin_moments_μB": {"Fe": 4.07}}, "list_of_orders": [{"order": "the ground state's order (spins opposed in none of the Fe–Fe pairs at 5.14 Å, all at 5.29 Å and all at 5.48 Å)", "energy_meV_per_magnetic_atom": -22}, {"order": "spins opposed in all of the Fe–Fe pairs at 5.14 Å, none at 5.29 Å and none at 5.48 Å", "energy_meV_per_magnetic_atom": -21}, {"order": "spins opposed in half of the Fe–Fe pairs at 5.14 Å, all at 5.29 Å and all at 5.48 Å", "energy_meV_per_magnetic_atom": -15.2}, {"order": "spins opposed in all of the Fe–Fe pairs at 5.14 Å, none at 5.29 Å and all at 5.48 Å", "energy_meV_per_magnetic_atom": -15.2}, {"order": "parallel spins", "energy_meV_per_magnetic_atom": 0}]}, "ground_state": {"method": "r²SCAN+U", "program": "dft", "energy_above_hull_meV_per_atom": 0}, "notes_on_the_results": {"notes": ["By their coarse meshes of k-points, the list's energies can be several meV off.", "Spins are parallel out to 5.14 Å, and opposed in all of the Fe–Fe pairs at 5.29 Å and in all at 5.48 Å. The spins form alternating (100) layers, 4.1 Å apart.", "This is the lowest state found from 14 collinear starts. The list's distances and energies, per Fe, are from rougher runs with fewer k-points, on the structure relaxed from parallel spins. With the full k-points, and relaxed only where that promised a gain, this state lies 22 meV per Fe below parallel spins. Relaxing this order promised next to no gain, so its structure is the one to which the parallel start relaxed. The list leaves out further states, from −14.4 up."]}}